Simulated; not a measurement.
{"formula": "K3FeO4", "space_group": "Pnma", "property": "band gap and magnetic moments under pressure", "method": {"name": "r²SCAN+U (U = 2.5 eV on Fe), from cells of slightly less and more volume with the shape and atoms relaxed, at 0 K", "program": "dft", "known_error": "In our tests of r²SCAN on nine mostly stiff crystals without moments, the gap's dE/d ln V was on average 1.0 eV from the measured one and its dE/dP 7 meV per GPa, though a soft crystal's error per GPa can be many times that, and those tests say nothing of a magnet's slopes."}, "notes": ["The remaining notes are on the crystal's structure and ground state.", "In our tests on oxides, the gap in r²SCAN with a U missed measured ones by 0.5 eV on average, and was about as often too wide as too narrow.", "r²SCAN+U can choose the wrong magnetic order, or give one to a crystal that really has none."], "caution": "Some of these results are doubtful; see the notes after them.", "values": {"gap_slope_with_pressure_meV_per_GPa": 2.7, "gap_slope_with_log_volume_eV": -0.1, "least_direct_gap_slope_with_log_volume_eV": -0.1, "log_moment_slope_with_log_volume": 0.12, "hydrostatic_bulk_modulus_GPa": 38.3}, "structure": {"cell": {"a": 7.643, "b": 9.036, "c": 7.786}, "sites": [["K", "4c", 0.1703, 0.25, 0.0571], ["K", "8d", 0.0355, 0.5354, 0.2807], ["Fe", "4c", 0.2269, 0.25, 0.5079], ["O", "4c", 0.0216, 0.25, 0.4233], ["O", "4c", 0.214, 0.25, 0.7255], ["O", "8d", 0.185, 0.5786, 0.9581]], "relaxed_in": "r²SCAN+U (U = 2.5 eV on Fe)", "starting_structure": "a measured one from the Crystallography Open Database"}, "ground_state": {"method": "r²SCAN+U", "program": "dft", "energy_above_hull_meV_per_atom": 3, "band_gap_eV": 0.69, "magnetic_order": "ferromagnetic", "kind_of_order_is_decided_in_this_method": false}, "notes_on_the_results": {"notes": ["With 2% less and more volume (steps of 0.02 in ln V), and the shape and atoms relaxed, in the same magnetic order, the pressure changes by +0.80 and −0.73 GPa, which is a bulk modulus of 38.3 GPa. Each 1% of volume changes a by 0.31%, b by 0.26% and c by 0.43%.", "The r²SCAN+U gap changes by +2 meV when squeezed and by −2 meV when stretched, so dE/d ln V is −0.10 eV and dE/dP is 2.7 meV per GPa.", "The gap stays direct, so the least direct gap has nearly the same slope.", "The integral of the spin density's size, which is 0.43 μB per atom, changes by −0.24% when squeezed and by +0.24% when stretched, so d ln m/d ln V is 0.12. The net moment doesn't change.", "Its elastic constants didn't settle whether the structure is mechanically stable, and these results are for it with its symmetry kept.", "A slope of under 1 eV in the volume is within the method's error, so even its sign is unsure.", "The remaining notes are on the crystal's structure and ground state.", "The magnetic order is undecided, since the lowest states are too close to rank with confidence.", "The gap depends on the order: in r²SCAN+U and on the same k-points, another state, with opposed spins and no net moment, has a gap that is 0.13 eV wider."]}, "run_times": {"this_property": ["r²SCAN+U relaxation in a fixed cell, 8 runs (32 atoms, 80 k-points, spin-polarised): from 32 s (2 steps) to 74 s (6 steps) on 16 vCPUs (AMD EPYC), summing to 6.4 min.", "r²SCAN+U single point with band energies, 3 runs (32 atoms, 80 k-points, bands at 33 k-points, spin-polarised): 31 to 44 s each on 16 vCPUs (AMD EPYC), summing to 1.8 min.", "Together these used 2.2 vCPU-hours."]}}